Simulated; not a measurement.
{"formula": "CaPd(CO3)2", "space_group": "R-3", "property": "altermagnetism and spin splitting", "method": {"name": "r²SCAN", "program": "dft", "known_error": "Its classing of a given order agreed with a second analysis for all 137 antiferromagnets in our tests, so it is as sure as the calculated order and structure."}, "notes": ["These values belong to the calculated collinear order, which may well not be the real one, and another order would have others.", "The remaining notes are on the crystal's structure and ground state.", "r²SCAN can choose the wrong magnetic order, or give one to a crystal that really has none."], "caution": "The crystal's structure or ground state is in some doubt; see the notes after the results.", "values": {"is_altermagnet": false, "largest_spin_moment_within_a_sphere_μB": 1.36}, "structure": {"cell": {"a": 4.931, "c": 16.272}, "sites": [["Ca", "3a", 0, 0, 0], ["Pd", "3b", 0, 0, 0.5], ["C", "6c", 0, 0, 0.245], ["O", "18f", 0.0064, 0.2638, 0.2461]], "relaxed_in": "r²SCAN", "starting_structure": "a calculated one from the Alexandria database"}, "ground_state": {"method": "r²SCAN", "program": "dft", "energy_above_hull_meV_per_atom": 45, "magnetic_order": "antiferromagnetic", "kind_of_order_is_decided_in_this_method": false}, "notes_on_the_results": {"notes": ["In the calculated order, spins are parallel out to 4.93 Å, and opposed in all of the Pd–Pd pairs at 6.13 Å and in all at 7.86 Å. The real crystal's pattern can be another.", "It isn't an altermagnet, since a translation takes one spin's atoms to the other's, which makes the two spins' bands the same at every k-point. None of the orders that were searched is one.", "The remaining notes are on the crystal's structure and ground state.", "The magnetic order is undecided, since the lowest states are too close to rank with confidence.", "The gap depends on the order: in r²SCAN and on the same k-points, another state, with a net moment of 2.0 μB per formula unit, has a gap that is 0.11 eV narrower.", "Without a U, the gap in r²SCAN of a compound with moments on an open d shell can be several times too narrow."]}}